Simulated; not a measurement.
{"formula": "Cu2ZnSnS4", "space_group": "I-4", "property": "each d shell's own U and V, and the gap and moments with them", "method": {"name": "linear response for U and V in r²SCAN, starting from the crystal as relaxed in r²SCAN", "program": "dft", "settings": {"element": "Cu"}, "run_in": "r²SCAN+U+V", "as_run": ["Linear response in the DFT code, in r²SCAN, gives this crystal no U. Cu has a full d shell, with every orbital at least 97% filled, and a full shell barely responds to a shift of its levels, so that a U from it would mean nothing."], "in_general": "U, the repulsion within a d shell, and V, that with the ligands' p shells, come from their occupations' response to shifted levels, self-consistently in r²SCAN, on the ground state's structure and magnetic order. A U belongs to its functional and orbitals, here the 2+ ions'. Gaps missed measured ones by 0.4 eV on average in chlorides, bromides and chalcogenides, and 1 in oxides. MnF₂'s is over 3 eV too narrow. The DFT code calculates the states, their responses and each U and V. Our own scripts take means, gaps and orbitals' shares from its outputs, and the middle of any V that it gives only as a range."}, "structure": {"cell": {"a": 5.414, "c": 10.823}, "sites": [["Cu", "2a", 0, 0, 0], ["Cu", "2c", 0, 0.5, 0.25], ["Zn", "2b", 0, 0, 0.5], ["Sn", "2d", 0, 0.5, 0.75], ["S", "8g", 0.2422, 0.2642, 0.3791]], "relaxed_in": "r²SCAN", "starting_structure": "a measured one from the Crystallography Open Database"}, "values": {"mean_U_by_linear_response_in_r²SCAN_in_eV": null, "mean_V_to_the_ligands_by_linear_response_in_r²SCAN_in_eV": null, "band_gap_by_r²SCAN+U+V_in_eV": null, "band_gap_by_r²SCAN+U_with_its_own_U_and_no_V_in_eV": null, "largest_moment_of_an_atom_by_r²SCAN+U+V_in_μB": null}, "notes_on_the_results": {"notes": ["Linear response in the DFT code, in r²SCAN, gives this crystal no U. Cu has a full d shell, with every orbital at least 97% filled, and a full shell barely responds to a shift of its levels, so that a U from it would mean nothing."]}, "run_times": {"this_calculation": ["r²SCAN+U+V ground state (8 atoms, 3×3×3 k-mesh): 2 s on 16 vCPUs (AMD EPYC)."]}}